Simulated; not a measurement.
{"formula": "Mg3CrN4", "space_group": "Pmn2_1", "property": "electric field gradients and quadrupole couplings", "method": {"name": "r²SCAN", "program": "dft", "known_error": "In our tests on 74 crystals, 83 quadrupole couplings of various elements lay typically 10% from the measured ones, and within 25% four times in five, though small ones can be far off."}, "notes": ["The gradients are for atoms at rest. Vzz is the tensor's principal value of largest size. A coupling is the size of eQVzz/h, for the isotope's tabulated quadrupole moment Q (Stone, IAEA, INDC(NDS)-0833, 2021). A site's number counts its element's sites in the structure's order.", "The remaining notes are on the crystal's structure and ground state.", "The gap in r²SCAN is typically 20 to 30% too narrow, by our tests."], "caution": "Some of these results are doubtful; see the notes after them.", "structure": {"cell": {"a": 6.556, "b": 5.678, "c": 5.147}, "sites": [["Mg", "2a", 0, 0.1525, 0], ["Mg", "4b", 0.247, 0.3282, 0.4983], ["Cr", "2a", 0, 0.8259, 0.4885], ["N", "2a", 0, 0.1176, 0.5916], ["N", "2a", 0, 0.8214, 0.1561], ["N", "4b", 0.2215, 0.6821, 0.5934]], "relaxed_in": "r²SCAN", "starting_structure": "a calculated one from the Alexandria database"}, "values": {"sites": {"Mg1": {"Vzz_1e21_V_per_m2": 0.75, "asymmetry": 0.71, "isotope": "25Mg", "quadrupole_coupling_size_MHz": 3.59, "highest_NQR_line_MHz": 0.997}, "Mg2": {"Vzz_1e21_V_per_m2": -0.63, "asymmetry": 0.94, "isotope": "25Mg", "quadrupole_coupling_size_MHz": 3.05, "highest_NQR_line_MHz": 0.815}, "Cr": {"Vzz_1e21_V_per_m2": 1.16, "asymmetry": 0.53, "isotope": "53Cr", "quadrupole_coupling_size_MHz": 4.19, "highest_NQR_line_MHz": 2.19}, "N1": {"Vzz_1e21_V_per_m2": 1.05, "asymmetry": 0.68, "Vzz_axis": "towards a neighbouring Cr", "isotope": "14N", "quadrupole_coupling_size_MHz": 0.52, "highest_NQR_line_MHz": 0.478}, "N2": {"Vzz_1e21_V_per_m2": 1.07, "asymmetry": 0.67, "Vzz_axis": "towards a neighbouring Cr", "isotope": "14N", "quadrupole_coupling_size_MHz": 0.527, "highest_NQR_line_MHz": 0.483}, "N3": {"Vzz_1e21_V_per_m2": 1.14, "asymmetry": 0.28, "Vzz_axis": "towards a neighbouring Cr", "isotope": "14N", "quadrupole_coupling_size_MHz": 0.566, "highest_NQR_line_MHz": 0.464}}}, "ground_state": {"method": "r²SCAN", "program": "dft", "energy_above_hull_meV_per_atom": 0, "magnetic_order": "none"}, "notes_on_the_results": {"notes": ["By Löwdin's projections, N1's p orbital along the axis of Vzz holds 1.44 electrons, and the two across it 1.56 each on average; N2's p orbital along the axis of Vzz holds 1.43 electrons, and the two across it 1.56 each on average; N3's p orbital along the axis of Vzz holds 1.44 electrons, and the two across it 1.56 each on average. These counts move charge from anions to cations, so they compare only between sites with like neighbours, and to about 0.03 electron. In our tests an imbalance of under 0.2 electron followed the gradient poorly.", "Where the asymmetry is near 1, Vzz's sign and axis say little."]}, "run_times": {"this_property": ["r²SCAN single point with electric field gradients (16 atoms, 200 k-points): 32 s on 4 vCPUs (AMD EPYC).", "r²SCAN single point (16 atoms, 200 k-points): 30 s on 4 vCPUs (AMD EPYC).", "Together these used 4.1 vCPU-minutes."]}}